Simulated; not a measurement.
{"formula": "BiPS4", "space_group": "Ibca", "property": "point defect", "of": {"defect": "Pb on Bi's site", "site": ["Bi", "8e", 0, 0.25, 0.1059]}, "method": {"name": "r²SCAN+rVV10 supercell at one k-point, searched from several starting structures in PBEsol, corrected for its size, and set against HSE06's band edges", "program": "VASP 6.6.1, with our DFT code for the band edges and the permittivity, and pydefect 0.10.1 for the correction", "known_error": "Twenty-four acceptors' levels were 0.26 eV from measured ones on average, and mostly too deep; formation energies were 0.5 eV off for Schottky and Frenkel pairs, nearly all in halides, and a like calculation of neutral oxygen vacancies was 0.8 eV off."}, "notes": ["Only the nearest neighbours are listed, so longer bonds may be left out.", "The remaining notes are on the crystal's structure and ground state.", "Without spin–orbit coupling, the gap in r²SCAN+rVV10 of a compound of Pb, Bi or Po can be far wider than the real one, as it is in PbTe and Bi₂Te₃.", "With spin–orbit coupling a gap in r²SCAN+rVV10 is usually too narrow, so it needn't be nearer the real one than the gap without."], "caution": "Some of these results are doubtful; see the notes after them.", "values": {"stable_charges": null, "transition_levels": null, "formation_energy_with_fermi_level_at_valence_band_top_eV": null, "formation_energy_with_fermi_level_in_mid_gap_eV": null}, "structure": {"cell": {"a": 11.058, "b": 10.6, "c": 19.535}, "sites": [["Bi", "8e", 0, 0.25, 0.1059], ["Bi", "8e", 0, 0.25, 0.3624], ["P", "8c", 0.0366, 0, 0.25], ["P", "8d", 0.25, 0.2814, 0], ["S", "16f", 0.0707, 0.0046, 0.6646], ["S", "16f", 0.0958, 0.1108, 0.4964], ["S", "16f", 0.1409, 0.1584, 0.2578], ["S", "16f", 0.2404, 0.1738, 0.0864]], "relaxed_in": "r²SCAN+rVV10", "starting_structure": "a measured one from the Crystallography Open Database"}, "ground_state": {"method": "r²SCAN+rVV10", "program": "our DFT code", "energy_above_hull_meV_per_atom": 0, "magnetic_order": "none"}, "notes_on_the_results": {"notes": ["Charges from +3 to −1 were calculated, in a supercell of 48 atoms whose images lie 10.6 Å apart. There, at one mean-value k-point, away from Γ, VASP relaxed 16 defect structures with PBEsol, and then, with r²SCAN+rVV10, the best at each charge that the defect held. A relaxation stops, often at its first step in the second functional, once it is predicted to gain under 4 meV more in the first or 8 meV in the second, and that gain is counted. One that runs out of steps may have up to 50 meV left. The size correction (after Kumagai and Oba) uses a static permittivity taken as 25 to 96 by axis. In our DFT code's perturbation theory with r²SCAN a polar vibration is too near zero in frequency to fix the permittivity, and that vibration is taken as real and very soft. Of two sites it is on the one that is lowest at a charge of −1, by 0.03 eV in PBEsol. Its other charges were started only there, and on another site its levels may differ.", "The band edges are HSE06's, by our DFT code, 2.3 eV apart. Aligned by the mean electrostatic potential, HSE06's valence-band top lies 0.38 eV below r²SCAN+rVV10's, and its conduction-band bottom 0.13 eV above r²SCAN+rVV10's, whose gap is 1.78 eV with the supercell's settings. These values leave out spin–orbit coupling, which narrows the ground state's gap by 0.38 eV. Unless it is said below, a deep level stays put while those edges move, so its depth changes by that edge's shift.", "The defect's levels aren't settled, since at a charge of +3 the whole cell rearranged. Started from the same rearrangement, the perfect supercell gains nothing that matters in PBEsol, so the rearrangement is the defect's own, and reaches too far for this cell.", "The study goes on without counting those runs of the defect, so none of the numbers below is settled. That leaves no calculated state at a charge of +3, though one there may be stable. It may lie far lower, so any formation energy below may be far too high, and any charge beyond those that were calculated is a guess. As the Fermi level rises through the gap, the defect's charge goes from +1 to −1. (+1/−1) lies 0.53 eV above the valence-band top and 1.75 eV below the conduction-band bottom. It takes more than one electron at once (negative U), and there the charge 0 lies 0.13 eV higher with its hole self-trapped (and its self-interaction taken out). A missing state could only deepen the acceptor level.", "At a charge of −1, it has 8 S at 2.86 to 3.43 Å, where Bi had 8 S at 2.80 to 3.49 Å. At a charge of +1, it has 8 S at 2.83 to 3.43 Å, where Bi had 6 S at 2.80 to 2.95 Å, and lies 0.8 Å off the site, and 2 S atoms have moved 0.7 to 0.9 Å off their sites, and two S have formed a bond of 2.17 Å.", "Formation energy, not settled: 0.31 eV with the Fermi level in mid-gap (0.39 eV at the valence-band top and −0.83 eV at the conduction-band bottom), under the conditions of growth that favour the defect most, with chemical potentials, counted from the elements at 0 K, of −1.60 eV for Pb and −1.13 eV for Bi, in equilibrium with elemental S and solid Pb₂P₂S₆ from the Materials Project. Where the energy is below zero, the defect would form until it had moved the Fermi level.", "At a charge of 0 the defect can capture an electron from the conduction-band bottom, which frees 1.89 eV. Its luminescence isn't settled, since its levels aren't, so these numbers are only for information. The atoms then move, by 7.6 amu^½ Å in mass-weighted distance, and give 0.77 eV to phonons, so the emission peaks at 1.12 eV. Of that relaxation, 0.21 eV is the correction for the cell's size, mostly for the ions' polarisation beyond it. The motion and its forces are only those within the cell. By the forces that set off that motion, the phonons' mean energy is 26 meV, and so the Huang–Rhys factor is 29. That makes the band 0.33 eV wide at half its height in the cold, and 0.49 eV at 300 K. The two states' parabolas cross 0.41 eV up, which is the classical barrier to capture without light. Any error in HSE06's gap passes into these energies. This capture is at the level (0/−1), 0.40 eV above the valence-band top and 1.89 eV below the conduction-band bottom. That isn't among the levels above, since the state at a charge of 0 misses being stable by 0.13 eV where it comes nearest. In that state the hole traps itself. It is shared by two S, which close from 3.32 to 3.12 Å and hold 44% and 31% of its orbital.", "At a charge of +3 at least one starting structure didn't settle, or rearranged the whole cell, and is left out. Spin–orbit coupling is left out, and could move a level in the 6p shell of Pb by half an eV or more, though hardly one in its 6s shell.", "These further numbers aren't settled. A state at a charge of +3 isn't counted, since the whole cell rearranged. If it is counted, then by r²SCAN+rVV10's own states, at +3, +1, 0 and −1, without the trapped one, (+3/−1) lies 0.92 eV above the valence-band top.", "The remaining notes are on the crystal's structure and ground state.", "An estimate puts this formula's other structure higher. It rests on a stored DFT result in our DFT code's r²SCAN+D4, shifted by a fit to the scale of our DFT code's r²SCAN+rVV10. Only the shift depends on a structure that a learned potential relaxed.", "The ground state's band edges weren't searched for again with spin–orbit coupling, so its gap with that may be too wide."]}, "run_times": {"this_property": ["Our DFT code, r²SCAN single point (48 atoms, 12 k-points): 49 s on 4 vCPUs (AMD EPYC).", "Our DFT code, r²SCAN single point (48 atoms, 32 k-points): 18 s on 16 vCPUs (AMD EPYC).", "Our DFT code, r²SCAN single point with band energies, 4 runs (48 atoms): from 14 s (12 k-points, bands at 4 k-points) to 41 s (12 k-points, bands at 37 k-points) on 16 vCPUs (AMD EPYC), summing to 89 s.", "Our DFT code, HSE06 single point with band energies (48 atoms, 9 k-points, bands at 2 k-points): 4.8 min on 32 vCPUs (AMD EPYC).", "Our DFT code, r²SCAN DFPT Γ-point phonons, permittivity and Born charges with their ground state (48 atoms, 16 k-points, further k-points of its own for the field's response): 6.0 min on 16 vCPUs (AMD EPYC).", "Our DFT code, r²SCAN DFPT Γ-point phonons with their ground state (48 atoms, 72 k-points): 21 min on 16 vCPUs (AMD EPYC).", "pydefect, finite-size charge corrections, 25 runs: 2 to 3 s each on 4 vCPUs (AMD EPYC), summing to 53 s.", "Its runs, timed or not, include those on the perfect crystal, and any on an element, but not those behind its hull of competing phases."]}}